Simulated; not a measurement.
{"formula": "YBO3", "space_group": "Cmcm", "property": "band gap", "method": {"name": "HSE06, without phonons or spin–orbit coupling, but for the values that name the coupling", "program": "dft"}, "notes": ["HSE06's band edges were sought on its k-mesh, at points where the ground state's bands lie at or near their edges, and where its own levels pointed to a narrower gap. So a place that symmetry doesn't fix is usually taken from those bands, and is only rough.", "Coordinates of k are in the reciprocal axes of the conventional cell.", "The remaining notes are on the crystal's structure and ground state.", "A crystal with this formula and space group has been made, but this one began from another, predicted structure, and needn't have the same arrangement of atoms."], "caution": "The crystal's structure or ground state is in some doubt; see the notes after the results.", "values": {"band_gap_eV": 6.01, "gap_type": "indirect", "valence_top_at": "near k = (0.18, 1, 0)", "conduction_bottom_at": "Γ", "least_direct_gap_eV": 6.11, "least_direct_gap_at": "zone-boundary point k = (0, 1, 0)", "band_gap_with_spin_orbit_eV": 6.01}, "structure": {"cell": {"a": 3.564, "b": 8.359, "c": 8.218}, "sites": [["Y", "4a", 0, 0, 0], ["B", "4c", 0, 0.2808, 0.25], ["O", "4c", 0, 0.1178, 0.25], ["O", "8f", 0, 0.3621, 0.1034]], "relaxed_in": "r²SCAN", "starting_structure": "a calculated one from the Materials Project"}, "ground_state": {"method": "r²SCAN", "program": "dft", "energy_above_hull_meV_per_atom": 64, "band_gap_eV": 4.84, "magnetic_order": "none"}, "notes_on_the_results": {"notes": ["Spin–orbit coupling doesn't change the gap in r²SCAN on this structure, and so is taken not to change HSE06's.", "The remaining notes are on the crystal's structure and ground state.", "The crystal lies 64 meV per atom above another structure of this formula, one from the Materials Project in space group Cmcm too but with its atoms arranged differently."], "on_the_method": {"known_error": "In our tests on 19 crystals other than halides to which it gave over 6 eV, HSE06 missed the measured gap, mostly an edge of absorption, by 0.65 eV on average, and was usually too narrow."}}, "run_times": {"this_property": ["HSE06 single point with band energies (10 atoms, 81 k-points, bands at 6 k-points): 16 s on 16 vCPUs (Intel Xeon).", "r²SCAN+SOC single point with band energies (10 atoms, 80 k-points, with a search for the band edges over many further k-points): 7 s on 16 vCPUs (AMD EPYC).", "Together these used 6.1 vCPU-minutes.", "Of these, the runs added for a study of the band edges with spin–orbit coupling (methods run: r²SCAN+SOC) used 1.9 vCPU-minutes.", "A calculation may also rest on runs that weren't added for it."]}}